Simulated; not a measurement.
{"formula": "ZrNCl", "space_group": "R-3m", "property": "lattice thermal conductivity", "of": {"temperature_K": 600}, "method": {"name": "the phonons' Boltzmann equation with three-phonon, four-phonon and isotope scattering, and wave-like tunnelling between branches, on forces from r²SCAN+rVV10", "program": "The DFT code, phono3py 4.13 and FourPhonon 1.3, with our own scripts for the force constants", "known_error": "In our test of r²SCAN+rVV10 near 300 K on 14 crystals of layers or chains, and none of molecules, it was typically a factor of 1.4 from the measured value, and mostly too high."}, "notes": ["The conductivity is a mean over directions, for the perfect lattice as it is at 0 K, whether or not that survives to this temperature.", "The force constants were fitted to the forces in 124 randomly displaced supercells, with Born charges found by perturbation theory with r²SCAN.", "Across weak bonds the value is the least sure: in three layered crystals, other random supercells moved it by 11 to 24%, and the ratio of the best direction to the worst by up to 37%.", "The strongest bonds set the cubic forces' share, which says little of a loosely held atom.", "The carriers' medians are weighted by the heat that each mode carries, and that of the free path needn't be the product of the other two. These medians follow whichever modes still carry the heat, so more scattering can raise them.", "The carriers' speed along a direction is only its part that way, and the figures that name no direction are of the mean.", "Branches are counted from the lowest at each wavevector.", "The phonons' mesh has 2,025 wavevectors, and a listed mode's share of the heat is that of all its equivalent wavevectors together. The modes nearest Γ also stand for the longer waves that the mesh misses, so their shares, and those of the lowest frequencies, depend on the mesh.", "Tunnelling between branches is in the conductivity, and is left out of the shares of the heat and of the medians.", "The grains' walls are taken to scatter every phonon. The values by axis within one grain include tunnelling.", "Wavevectors q are in the reciprocal axes of the conventional cell.", "The remaining notes are on the crystal's structure and ground state.", "The gap in r²SCAN+rVV10 is typically 20 to 30% too narrow, by our tests."], "caution": "Some of these results are doubtful; see the notes after them.", "structure": {"cell": {"a": 3.605, "c": 27.67}, "sites": [["Zr", "6c", 0, 0, 0.1193], ["N", "6c", 0, 0, 0.1976], ["Cl", "6c", 0, 0, 0.3876]], "relaxed_in": "r²SCAN+rVV10", "starting_structure": "a measured one from the Crystallography Open Database"}, "values": {"conductivity_W_per_m_K": 6.7, "conductivity_by_axis_W_per_m_K": {"a": 9.6, "b": 9.6, "c": 0.99}, "isotopically_pure_conductivity_W_per_m_K": 6.9, "conductivity_in_100_nm_grains_W_per_m_K": 5.2, "conductivity_by_axis_within_one_100_nm_grain_W_per_m_K": {"a": 7.5, "b": 7.5, "c": 0.58}, "frequency_below_which_heat_is_carried_in_100_nm_grains_cm-1": {"50%": 104, "90%": 238}, "percent_of_heat_by_the_lowest_three_branches_in_100_nm_grains": 77, "lattice_thermal_diffusivity_mm2_per_s": 3.0, "isochoric_heat_capacity_MJ_per_m3_K": 2.25, "heat_carriers": {"median_free_path_nm": 18, "median_speed_km_per_s": 3.4, "median_lifetime_ps": 5.0, "percent_of_heat_capacity_that_carries_half_the_heat": 2.6}, "heat_carriers_along_the_best_direction": {"median_speed_km_per_s": 2.9, "median_lifetime_ps": 4.9, "percent_of_heat_capacity_that_carries_half_the_heat": 1.7}, "heat_carriers_along_the_worst_direction": {"median_speed_km_per_s": 1.7, "median_lifetime_ps": 32, "percent_of_heat_capacity_that_carries_half_the_heat": 0.05}, "frequency_below_which_heat_is_carried_cm-1": {"50%": 87, "90%": 209}, "percent_of_heat_by_frequency_cm-1": {"0 to 50": 31, "50 to 100": 27, "100 to 150": 22, "150 to 200": 8, "200 to 250": 4, "250 to 300": 2, "300 to 350": 0, "over 350": 5}, "percent_of_heat_by_branch": {"1": 24, "2": 28, "3": 30, "4": 2, "5": 2, "6": 1, "7 to 18": 13}, "modes_that_carry_the_most_heat": [{"branch": 3, "at": "q = (1/15, 0, 0)", "equivalent_wavevectors": 6, "frequency_cm-1": 45, "speed_km_per_s": 6.2, "lifetime_ps": 19, "percent_of_heat": 2.8}, {"branch": 3, "at": "q = (0, 1/15, 1/3)", "equivalent_wavevectors": 6, "frequency_cm-1": 46, "speed_km_per_s": 6.1, "lifetime_ps": 21, "percent_of_heat": 2.5}, {"branch": 3, "at": "q = (1/15, 0, 1/3)", "equivalent_wavevectors": 6, "frequency_cm-1": 45, "speed_km_per_s": 6.1, "lifetime_ps": 16, "percent_of_heat": 1.9}, {"branch": 3, "at": "q = (0, 1/15, 2/3)", "equivalent_wavevectors": 6, "frequency_cm-1": 47, "speed_km_per_s": 5.9, "lifetime_ps": 20, "percent_of_heat": 1.7}, {"branch": 3, "at": "q = (0, 0, 1/3)", "equivalent_wavevectors": 2, "frequency_cm-1": 12, "speed_km_per_s": 3.0, "lifetime_ps": 290, "percent_of_heat": 1.7}, {"branch": 3, "at": "q = (0, 1/15, 1)", "equivalent_wavevectors": 6, "frequency_cm-1": 48, "speed_km_per_s": 5.7, "lifetime_ps": 18, "percent_of_heat": 1.2}, {"branch": 3, "at": "q = (1/15, 0, 2/3)", "equivalent_wavevectors": 6, "frequency_cm-1": 46, "speed_km_per_s": 5.9, "lifetime_ps": 14, "percent_of_heat": 1.2}, {"branch": 3, "at": "q = (1/15, 1/15, 1/3)", "equivalent_wavevectors": 12, "frequency_cm-1": 77, "speed_km_per_s": 5.7, "lifetime_ps": 7.3, "percent_of_heat": 1.1}], "heat_capacity_weighted_anharmonic_linewidth_percent_of_frequency": 2.0, "cubic_forces_at_classical_thermal_displacements_percent_of_harmonic": 17, "four_phonon_percent_of_heat_carrying_phonons_scattering": 9, "tunnelling_percent_of_conductivity": 2}, "ground_state": {"method": "r²SCAN+rVV10", "program": "dft", "energy_above_hull_meV_per_atom": 0, "magnetic_order": "none"}, "notes_on_the_results": {"notes": ["The conductivity would be 13% higher without four-phonon scattering, and 3% lower in the relaxation-time approximation.", "Our own correction for the longest sound waves, which phono3py's mesh samples poorly, gives 6% of the conductivity.", "By the fitted force constants, the lowest optical mode at Γ is 126 cm⁻¹, moving the atoms mostly perpendicular to c, with 66% of its kinetic energy on Cl and 32% on Zr; and the lowest mode of the waves that double the cell, at q = (0, 0, 3/2), is 18 cm⁻¹, moving the atoms mostly perpendicular to c, with 66% of its kinetic energy on Zr, 23% on Cl and 10% on N. Under 40 cm⁻¹ the fit can be off by tens of cm⁻¹, and can hide a weak instability. A mode can be low because its atoms are heavy, so these shares needn't show which atom is held most loosely.", "A separate calculation of its harmonic spectrum, by frozen waves, found no imaginary mode at its own wavevectors.", "The remaining notes are on the crystal's structure and ground state.", "Learned potentials relaxed some other structures of this formula and put them higher, and DFT didn't calculate them, so one may still be lower."]}, "run_times": {"this_property": ["Drawing of randomly displaced supercells: 1 s on 4 vCPUs (Intel Xeon).", "r²SCAN+rVV10 single point, 126 runs: from 7 s (18 atoms, 2×2×2 k-mesh) to 17 s (30 atoms, 2×2×2 k-mesh) on 4 vCPUs (AMD EPYC), summing to 26 min.", "r²SCAN+rVV10 single point, 2 runs (30 atoms, 12 k-points): 5 to 9 s each on 16 vCPUs (AMD EPYC).", "r²SCAN DFPT permittivity and Born charges with their ground state (6 atoms, 169 k-points, further k-points of its own for the field's response): 21 s on 4 vCPUs (AMD EPYC).", "phono3py and FourPhonon, phonon Boltzmann transport with three-phonon scattering and randomly sampled four-phonon processes, after a fit of force constants to given forces (6 atoms, 2,025 three-phonon q-points): 4.3 min on 16 vCPUs (AMD EPYC).", "Together these used 2.9 vCPU-hours."]}}